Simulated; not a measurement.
{"series": "Ni on Mg's site in MgO, at each charge, as a scatterer of heat", "what_changes": "the charge", "about": "These values are gathered from the members' own records, and the series may have further members that aren't given here. A pair of members is compared in the methods that have both. The methods disagree on it if two put it in opposite orders, each by more than any stated margin, and it's otherwise too close to tell if one is within that margin. Signs are counted likewise. A percentage is null where the mean size is within the margin. Agreement between methods doesn't show that they're right.", "quantities": [{"quantity": "the thermal resistivity that 1e20 defects per cm³ add at 300 K, in m K/kW", "methods_and_checks": ["Each value is from VASP's force constants in that method, our T-matrix for one defect, and phono3py's Boltzmann equation, with our own sum over the three lowest branches. HSE06 and PBEsol take part of their force constants from r²SCAN, so the three aren't independent. Scattering by free carriers is left out, and for dopants that give them the measured added resistivity is typically four times r²SCAN's. For other impurities r²SCAN's is typically off by a factor of 1.6, either way. Both missed our pass mark of 1.5. Defects nearly always lower the conductivity, so the tally of signs says little here."], "members": [{"member": "a charge of +2", "r²SCAN": 4.68, "HSE06": 4.49, "PBEsol": 5.05}, {"member": "a charge of 0", "r²SCAN": 3.52, "HSE06": 3.3, "PBEsol": 3.86}], "agreement": {"all methods": {"on_each_member's_sign": {"agree": 2, "disagree": 0}, "on_each_pair's_order": {"agree": 1, "disagree": 0}}, "HSE06 against r²SCAN": {"on_each_member's_sign": {"agree": 2, "disagree": 0}, "on_each_pair's_order": {"agree": 1, "disagree": 0}, "mean_difference": -0.205, "mean_absolute_difference_as_percent_of_the_mean_size": 5.0, "mean_absolute_difference_in_changes_between_members_as_percent_of_their_mean_size": 2.6}, "PBEsol against r²SCAN": {"on_each_member's_sign": {"agree": 2, "disagree": 0}, "on_each_pair's_order": {"agree": 1, "disagree": 0}, "mean_difference": 0.355, "mean_absolute_difference_as_percent_of_the_mean_size": 8.7, "mean_absolute_difference_in_changes_between_members_as_percent_of_their_mean_size": 2.6}}}, {"quantity": "the fall in the conductivity, as a mean over directions, at 300 K with 1e20 defects per cm³, in per cent", "methods_and_checks": ["Each value is from VASP's force constants in that method, our T-matrix for one defect, and phono3py's Boltzmann equation, with our own sum over the three lowest branches. HSE06 and PBEsol take part of their force constants from r²SCAN, so the three aren't independent. Scattering by free carriers is left out, and for dopants that give them the measured added resistivity is typically four times r²SCAN's. For other impurities r²SCAN's is typically off by a factor of 1.6, either way. Both missed our pass mark of 1.5. Defects nearly always lower the conductivity, so the tally of signs says little here."], "members": [{"member": "a charge of +2", "r²SCAN": 19.1, "HSE06": 18.7, "PBEsol": 20.3}, {"member": "a charge of 0", "r²SCAN": 15.1, "HSE06": 14.5, "PBEsol": 16.3}], "agreement": {"margin": 1.0, "all methods": {"on_each_member's_sign": {"agree": 2, "disagree": 0}, "on_each_pair's_order": {"agree": 1, "disagree": 0}}, "HSE06 against r²SCAN": {"on_each_member's_sign": {"agree": 2, "disagree": 0}, "on_each_pair's_order": {"agree": 1, "disagree": 0}, "mean_difference": -0.5, "mean_absolute_difference_as_percent_of_the_mean_size": 2.9, "mean_absolute_difference_in_changes_between_members_as_percent_of_their_mean_size": 5.0}, "PBEsol against r²SCAN": {"on_each_member's_sign": {"agree": 2, "disagree": 0}, "on_each_pair's_order": {"agree": 1, "disagree": 0}, "mean_difference": 1.2, "mean_absolute_difference_as_percent_of_the_mean_size": 7.0, "mean_absolute_difference_in_changes_between_members_as_percent_of_their_mean_size": 0.0}}}, {"quantity": "the guest's mean stiffness against being moved alone, as a change in per cent from that of the atom that it replaces", "methods_and_checks": ["Each value is from VASP's force constants in that method, our T-matrix for one defect, and phono3py's Boltzmann equation, with our own sum over the three lowest branches. HSE06 and PBEsol take part of their force constants from r²SCAN, so the three aren't independent. Scattering by free carriers is left out, and for dopants that give them the measured added resistivity is typically four times r²SCAN's. For other impurities r²SCAN's is typically off by a factor of 1.6, either way. Both missed our pass mark of 1.5."], "members": [{"member": "a charge of +2", "r²SCAN": 139.0, "HSE06": 165.0, "PBEsol": 144.0}, {"member": "a charge of 0", "r²SCAN": 3.0, "HSE06": 5.0, "PBEsol": -2.0}], "agreement": {"margin": 2.0, "all methods": {"on_each_member's_sign": {"agree": 1, "disagree": 0, "too_close_to_tell": 1}, "on_each_pair's_order": {"agree": 1, "disagree": 0}}, "HSE06 against r²SCAN": {"on_each_member's_sign": {"agree": 2, "disagree": 0}, "on_each_pair's_order": {"agree": 1, "disagree": 0}, "mean_difference": 14.0, "mean_absolute_difference_as_percent_of_the_mean_size": 19.7, "mean_absolute_difference_in_changes_between_members_as_percent_of_their_mean_size": 17.6}, "PBEsol against r²SCAN": {"on_each_member's_sign": {"agree": 1, "disagree": 0, "too_close_to_tell": 1}, "on_each_pair's_order": {"agree": 1, "disagree": 0}, "mean_difference": 0.0, "mean_absolute_difference_as_percent_of_the_mean_size": 7.0, "mean_absolute_difference_in_changes_between_members_as_percent_of_their_mean_size": 7.4}}}]}